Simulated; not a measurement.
{"formula": "HfW2O8", "space_group": "P2_13", "property": "point defect", "of": {"defect": "V on Hf's site"}, "method": {"name": "HSE06 supercell at one k-point, with the atoms held where r²SCAN left them after a search in PBEsol, and corrected for its size", "program": "VASP 6.6.1, with our DFT code for the band gap and the permittivities, and pydefect 0.10.1 for the correction", "known_error": "Twelve levels of V to Ni in five semiconductors, none an oxide or halide, lay 0.2 eV too near the valence band on average and up to 0.75."}, "notes": ["Where V has a partly filled d or f shell, its levels are less sure, since its structures and spins come from semilocal functionals, and a hybrid too can misplace such a shell.", "Only the nearest neighbours are listed, so longer bonds may be left out.", "In such a compound of W, HSE06's gap may be too wide as well as too narrow, and the levels' depths err with it.", "The remaining notes are on the crystal's structure and ground state.", "In a wide-gap oxide of Ti, V, Nb, Ta, Mo or W, the gap in r²SCAN is typically 0 to 15% below the measured edge of absorption, by our tests."], "caution": "Some of these results are doubtful; see the notes after them.", "structure": {"cell": {"a": 9.171}, "sites": [["Hf", "4a", 0.2515, 0.2515, 0.2515], ["W", "4a", 0.5913, 0.5913, 0.5913], ["W", "4a", 0.8509, 0.8509, 0.8509], ["O", "4a", 0.4834, 0.4834, 0.4834], ["O", "4a", 0.7418, 0.7418, 0.7418], ["O", "12b", 0.038, 0.8069, 0.8178], ["O", "12b", 0.0446, 0.3028, 0.188]], "relaxed_in": "r²SCAN", "starting_structure": "a calculated one from the Materials Project"}, "values": {"host_band_gap_eV": 5.44, "stable_charges": [1, 0, -1, -2], "transition_levels": [{"charges": "+1/0", "above_valence_band_eV": 1.72, "below_conduction_band_eV": 3.71}, {"charges": "0/-1", "above_valence_band_eV": 2.75, "below_conduction_band_eV": 2.69}, {"charges": "-1/-2", "above_valence_band_eV": 4.7, "below_conduction_band_eV": 0.74}]}, "ground_state": {"method": "r²SCAN", "program": "our DFT code", "energy_above_hull_meV_per_atom": 40, "magnetic_order": "none"}, "notes_on_the_results": {"notes": ["Charges from +1 to −3 were calculated, in a supercell of 88 atoms whose images lie 13.0 Å apart. There, at one mean-value k-point, away from Γ, VASP relaxed 25 defect structures with PBEsol, and then, with r²SCAN, the best at each charge that the defect held. A relaxation stops, often at its first step in the second functional, once it is predicted to gain under 4 meV more in the first or 8 meV in the second, and that gain is counted. One that runs out of steps may have up to 50 meV left. The size correction (after Kumagai and Oba) uses a static permittivity of 10.3.", "VASP then ran HSE06 on five of the defect's structures and on the perfect cell, with the atoms held. Those are the states that were stable in r²SCAN or might become so, with any other spin that lay lowest in PBEsol but that neither of the two could hold, and the hybrid hasn't tested any other charge. The valence-band top is the perfect cell's highest level, moved by r²SCAN's step from its k-point to the true top, and the gap of 5.4 eV is HSE06's by our DFT code. These values leave out spin–orbit coupling, which narrows the ground state's gap by 0.07 eV.", "As the Fermi level rises through the gap, the defect's charge goes from +1 to 0, then −1, then −2. (+1/0) lies 1.72 eV above the valence-band top and 3.71 eV below the conduction-band bottom. (0/−1) lies 2.75 eV above the valence-band top and 2.69 eV below the conduction-band bottom. (−1/−2) lies 4.70 eV above the valence-band top and 0.74 eV below the conduction-band bottom.", "Counting from the valence-band top, the study from r²SCAN's energies, in the same gap, has (+1/0) at 2.32 eV; (0/−1) at 3.15 eV; (−1/−2) at 4.55 eV.", "At a charge of +1, it has 6 O at 1.80 to 1.99 Å, where Hf had 6 O at 2.04 to 2.09 Å. At a charge of 0, with one unpaired electron and 87% of the atoms' spin on one V, it has 6 O at 1.87 to 2.01 Å, where Hf had 6 O at 2.04 to 2.09 Å. At a charge of −1, with two unpaired electrons and 90% of the atoms' spin on one V, it has 6 O at 1.96 to 2.04 Å, where Hf had 6 O at 2.04 to 2.09 Å. At a charge of −2, with three unpaired electrons and 80% of the atoms' spin on one V, it has 6 O at 2.04 to 2.08 Å, where Hf had 6 O at 2.04 to 2.09 Å.", "In HSE06 some of the charge is in a band at a charge of −3, so that state is left out.", "At a charge of +1, HSE06 leaves a force of 0.8 eV/Å, net of any in the perfect cell, on an atom, so that state might gain up to some tenths of an eV by relaxing."]}, "run_times": {"this_property": ["Our DFT code, HSE06 single point with band energies (44 atoms, 2×2×2 k-mesh, bands at 1 k-point): 3.5 min on 16 vCPUs (AMD EPYC).", "Our DFT code, r²SCAN single point with band energies (44 atoms, 32 k-points, bands at 4 k-points): 16 s on 16 vCPUs (AMD EPYC).", "Our DFT code, r²SCAN DFPT Γ-point phonons, permittivity and Born charges with their ground state (44 atoms, 3×3×3 k-mesh, further k-points of its own for the field's response): 4.9 min on 16 vCPUs (AMD EPYC).", "pydefect, finite-size charge corrections, 31 runs: 2 to 4 s each on 4 vCPUs, summing to 78 s.", "Its runs, timed or not, include those on the perfect crystal, and the semilocal search for the defect's structures."]}}